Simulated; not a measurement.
{"formula": "CrNbO4", "space_group": "C2/m", "property": "magnetic ordering temperature, exchange couplings and magnons", "method": {"name": "r²SCAN+U (U = 1 eV on Cr) fit to collinear orders' energies, with a classical Monte Carlo", "program": "The DFT code and UppASD 6.0.2", "known_error": "On oxides and fluorides with a U it was mostly too low, and came within a quarter of the measured ordering temperature for 7 of 9 in our first test but only 1 of 11 in a second, where it gave 0.1 to 2 times the measured one, and it was far too high for a ferromagnetic iodide."}, "notes": ["The couplings are from the energies of collinear orders, with the relaxed crystal held. 19 runs were made, in cells of up to 24 atoms. The k-meshes have 36 to 72 points.", "The magnons are from linear spin-wave theory without anisotropy.", "The Curie–Weiss temperature is much rougher than an ordering temperature, and can have the wrong sign where couplings compete.", "A coupling's neighbours are the number of such pairs that an atom of its first site has, on average.", "With the same couplings, quantum spins S would have mean-field and Curie–Weiss temperatures (S + 1)/S times as large as these classical ones.", "With a U the couplings and magnons may still be too strong. Classical spins order too low, which can hide that in the temperature.", "The remaining notes are on the crystal's structure and ground state.", "In our tests on oxides, the gap in r²SCAN with a U missed measured ones by 0.5 eV on average, and was about as often too wide as too narrow.", "r²SCAN+U can choose the wrong magnetic order, or give one to a crystal that really has none."], "caution": "Some of these results are doubtful; see the notes after them.", "values": {"neel_temperature_K": null, "mean_field_temperature_K": 72, "curie_weiss_temperature_K": 56, "model_keeps_the_order": true, "magnon_bandwidth_meV": 21, "fastest_magnon_speed_km_per_s": 2.1, "slowest_magnon_speed_km_per_s": 0.34, "mean_spins_with_what_they_induce_μB": {"Cr": 3.0}, "chief_couplings": [{"pair": "Cr–Cr", "distance_Å": 3.01, "neighbours": 2, "spins": "parallel", "J_meV": 1.55}, {"pair": "Cr–Cr", "distance_Å": 3.87, "neighbours": 2, "spins": "parallel", "J_meV": 6.29}, {"pair": "Cr–Cr", "distance_Å": 5.08, "neighbours": 2, "spins": "opposed", "J_meV": -1.4}, {"pair": "Cr–Cr", "distance_Å": 5.5, "neighbours": 1, "spins": "opposed", "J_meV": 0.72}, {"pair": "Cr–Cr", "distance_Å": 6.19, "neighbours": 1, "spins": "parallel", "J_meV": 0.09}, {"pair": "Cr–Cr", "distance_Å": 6.47, "neighbours": 4, "spins": "parallel", "J_meV": 0.21}, {"pair": "Cr–Cr", "distance_Å": 6.6, "neighbours": 2, "spins": "opposed", "J_meV": 0.11}, {"pair": "Cr–Cr", "distance_Å": 6.72, "neighbours": 2, "spins": "opposed", "J_meV": -0.08}]}, "structure": {"cell": {"a": 12.337, "b": 3.871, "c": 6.605, "beta": 107.78}, "sites": [["Cr", "4i", 0.204, 0, 0.32], ["Nb", "4i", 0.1044, 0, 0.7305], ["O", "4i", 0.0545, 0, 0.3624], ["O", "4i", 0.1423, 0, 0.0143], ["O", "4i", 0.2606, 0, 0.643], ["O", "4i", 0.3631, 0, 0.3008]], "relaxed_in": "r²SCAN+U (U = 1 eV on Cr)", "starting_structure": "a calculated one from the Open Quantum Materials Database"}, "ground_state": {"method": "r²SCAN+U", "program": "dft", "energy_above_hull_meV_per_atom": 0, "magnetic_order": "antiferromagnetic"}, "notes_on_the_results": {"notes": ["They are fitted to E = −Σ J e·e over pairs of unit vectors, so a positive J favours parallel spins. There are 9 couplings, out to 7.0 Å, which take in those of longer bonds. Of the couplings, 1 is too small to tell from none, and taken as none. The fit has no separate term for one bond within that reach. The fit misses the energies by 0.02 meV per spin, where those energies span 16 meV per spin.", "All of one atom's couplings add up to: Cr +18.6 meV. In such a sum each counts as positive where it favours this order. In the model, parallel spins lie 2.0 meV per spin above this order, with the structure held.", "In the model this order is stable against every small turn, so no spiral, canting or other order lies lower.", "In a classical Monte Carlo (UppASD) it orders at 38 K, against 72 K in mean field. In two directions or three the order has next to no stiffness against a slow twist, since its couplings are weak there, or cancel. The Monte Carlo's figure then rests on what little holds the order together, and on the shape of the sample that was simulated, so it isn't given as a value. Whether and where the real crystal orders would also depend on quantum fluctuations and on the anisotropy, which is left out."]}, "run_times": {"this_property": ["r²SCAN+U single point, 17 runs (24 atoms, 36 k-points, spin-polarised): 8 to 17 s each on 16 vCPUs (AMD EPYC), summing to 2.9 min.", "r²SCAN+U single point, 2 runs (12 atoms, 72 k-points, spin-polarised): 20 to 29 s each on 4 vCPUs (AMD EPYC).", "UppASD, classical Heisenberg Monte Carlo temperature scan with the model's ground state and spin waves (4 spins and 32 couplings per cell, supercells of some thousands of spins): 22 s on 16 vCPUs (AMD EPYC).", "Together these used 55 vCPU-minutes."]}}